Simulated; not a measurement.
{"formula": "Y3Zn2Ga", "space_group": "P4/mmm", "property": "plasma frequency and Fermi velocity", "method": {"name": "r²SCAN", "program": "The DFT code and BoltzTraP2 26.3.1", "known_error": "In our tests on 28 metals, its plasma frequencies missed the measured ones by 13% in the median and were mostly too high, most of all in the magnets Fe and FeSn, at 1.7 and 2.6 times the measured."}, "notes": ["BoltzTraP2 interpolated the bands from 355 irreducible k-points. The sums over the Fermi surface are at 300 K, without spin–orbit coupling. The plasma frequency is Drude's, unscreened. All electrons are taken to have one mean free path λ, which isn't calculated. Correlations that make electrons heavier are left out."], "caution": "The crystal's structure or ground state is in some doubt; see the notes after the results.", "values": {"plasma_frequency_eV": 3.72, "rms_fermi_velocity_1e5_m_per_s": 3.92, "resistivity_times_mean_free_path_1e-16_ohm_m2": 16.1, "lowest_plasma_frequency_eV": 3.51, "highest_plasma_frequency_eV": 3.82, "resistivity_times_mean_free_path_along_best_axis_1e-16_ohm_m2": 14.8, "resistivity_times_mean_free_path_along_worst_axis_1e-16_ohm_m2": 19.5}, "structure": {"cell": {"a": 3.562, "c": 10.732}, "sites": [["Y", "1a", 0, 0, 0], ["Y", "2g", 0, 0, 0.3319], ["Zn", "2h", 0.5, 0.5, 0.1633], ["Ga", "1d", 0.5, 0.5, 0.5]], "relaxed_in": "r²SCAN", "starting_structure": "a calculated one from the Alexandria database"}, "ground_state": {"method": "r²SCAN", "program": "dft", "energy_above_hull_meV_per_atom": 32, "magnetic_order": "none"}, "notes_on_the_results": {"notes": ["The plasma frequency is 3.82 eV in the ab plane and 3.51 along c, with a root mean square of 3.72. On their own k-mesh, these sums have 0.79 states per eV and atom at the Fermi level.", "The resistivity times λ is 14.8 × 10⁻¹⁶ Ω m² in the ab plane and 19.5 along c, with a harmonic mean of 16.1.", "The remaining notes are on the crystal's structure and ground state.", "Another structure of this formula, one from Alexandria in space group P-3m1, lies 11 meV per atom below the crystal."]}, "run_times": {"this_property": ["r²SCAN single point with band energies, 2 runs (6 atoms, 324 k-points): 9 s (bands at 60 k-points) and 10 s (bands at 156 k-points) on 4 vCPUs (AMD EPYC).", "r²SCAN single point with band energies, 3 runs (6 atoms, 324 k-points): from 6 s to 9 s (both of those: bands at 320 k-points) on 16 vCPUs, summing to 22 s.", "BoltzTraP2, band interpolation and Boltzmann transport, 3 runs (6 atoms, 7 bands): from 6 s (60 irreducible k-points) to 7 s (355 irreducible k-points) on 4 vCPUs (AMD EPYC), summing to 20 s.", "Together these used 8.5 vCPU-minutes."]}}